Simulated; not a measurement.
{"formula": "Zr2CuGa3", "space_group": "Fmmm", "property": "plasma frequency and Fermi velocity", "method": {"name": "r²SCAN", "program": "The DFT code and BoltzTraP2 26.3.1", "known_error": "In our tests on 28 metals, its plasma frequencies missed the measured ones by 13% in the median and were mostly too high, most of all in the magnets Fe and FeSn, at 1.7 and 2.6 times the measured."}, "notes": ["BoltzTraP2 interpolated the bands from 3312 irreducible k-points. The sums over the Fermi surface are at 300 K, without spin–orbit coupling. The plasma frequency is Drude's, unscreened. All electrons are taken to have one mean free path λ, which isn't calculated. Correlations that make electrons heavier are left out."], "values": {"plasma_frequency_eV": 3.29, "rms_fermi_velocity_1e5_m_per_s": 4.39, "resistivity_times_mean_free_path_1e-16_ohm_m2": 21.7, "lowest_plasma_frequency_eV": 2.47, "highest_plasma_frequency_eV": 4.4, "resistivity_times_mean_free_path_along_best_axis_1e-16_ohm_m2": 13.5, "resistivity_times_mean_free_path_along_worst_axis_1e-16_ohm_m2": 32.5}, "structure": {"cell": {"a": 6.569, "b": 8.435, "c": 14.625}, "sites": [["Zr", "8f", 0.25, 0.25, 0.25], ["Zr", "8g", 0.2494, 0, 0], ["Cu", "8i", 0, 0, 0.3335], ["Ga", "8i", 0, 0, 0.1701], ["Ga", "16m", 0, 0.2449, 0.415]], "relaxed_in": "r²SCAN", "starting_structure": "a calculated one from the Alexandria database"}, "ground_state": {"method": "r²SCAN", "program": "dft", "energy_above_hull_meV_per_atom": 20, "magnetic_order": "none"}, "notes_on_the_results": {"notes": ["The plasma frequency is 4.40 eV along a, 2.64 along b and 2.47 along c, with a root mean square of 3.29. On their own k-mesh, these sums have 0.36 states per eV and atom at the Fermi level.", "The resistivity times λ is 13.5 × 10⁻¹⁶ Ω m² along a, 30.2 along b and 32.5 along c, with a harmonic mean of 21.7.", "The remaining notes are on the crystal's structure and ground state.", "The crystal lies 20 meV per atom above another structure of this formula, one from the Materials Project in space group Cm."]}, "run_times": {"this_property": ["r²SCAN single point with band energies, 11 runs (12 atoms, 240 k-points): from 14 s (bands at 195 k-points) to 64 s (bands at 1,104 k-points) on 16 vCPUs, summing to 5.6 min.", "BoltzTraP2, band interpolation and Boltzmann transport, 4 runs (12 atoms, 7 bands): from 3 s (79 irreducible k-points) to 8 s (1,213 irreducible k-points) on 4 vCPUs (AMD EPYC), summing to 18 s.", "BoltzTraP2, band interpolation and Boltzmann transport (12 atoms, 7 bands, 3,312 irreducible k-points): 25 s on 32 vCPUs (AMD EPYC).", "Together these used 1.7 vCPU-hours."]}}